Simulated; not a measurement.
{"formula": "SrCr(PO4)2", "space_group": "C2/m", "property": "band gap", "method": {"name": "HSE06, without phonons or spin–orbit coupling", "program": "dft", "known_error": "In our tests on 44 magnetic insulators of 3d metals, HSE06 missed the measured gap, mostly an edge of absorption, by 0.7 eV on average, and was usually too wide."}, "notes": ["The least direct gap is taken within one spin.", "HSE06's band edges were sought on its k-mesh, at points where the ground state's bands lie at or near their edges, and where its own levels pointed to a narrower gap. So a place that symmetry doesn't fix is usually taken from those bands, and is only rough.", "HSE06 can hold up moments and open a false gap in a compound that is really a metal, as many with one d electron or a mixed valence are.", "Coordinates of k are in the reciprocal axes of the conventional cell.", "The remaining notes are on the crystal's structure and ground state.", "r²SCAN+U can choose the wrong magnetic order, or give one to a crystal that really has none."], "caution": "The crystal's structure or ground state is in some doubt; see the notes after the results.", "values": {"band_gap_eV": 1.88, "gap_type": "indirect", "valence_top_at": "near k = (0, 0.25, 0.5)", "conduction_bottom_at": "Γ", "least_direct_gap_eV": 1.91, "least_direct_gap_at": "zone-boundary point k = (0, 0, 0.5)", "sizes_of_the_largest_moments_within_atomic_spheres_μB": {"Cr": 1.72}}, "structure": {"cell": {"a": 7.847, "b": 5.166, "c": 7.358, "beta": 94.75}, "sites": [["Sr", "2a", 0, 0, 0], ["Cr", "2c", 0, 0, 0.5], ["P", "4i", 0.3713, 0, 0.7123], ["O", "4i", 0.2327, 0, 0.5494], ["O", "4i", 0.3074, 0, 0.9], ["O", "8j", 0.0192, 0.2544, 0.3086]], "relaxed_in": "r²SCAN+U (U = 1 eV on Cr)", "starting_structure": "a calculated one from the Open Quantum Materials Database"}, "ground_state": {"method": "r²SCAN+U", "program": "dft", "energy_above_hull_meV_per_atom": 11, "band_gap_eV": 0.25, "magnetic_order": "ferromagnetic", "kind_of_order_is_decided_in_this_method": false}, "notes_on_the_results": {"notes": ["Both edges belong to the majority spin.", "The remaining notes are on the crystal's structure and ground state.", "The magnetic order is undecided, since the lowest states are too close to rank with confidence.", "The gap depends on the order: in r²SCAN+U and on the same k-points, another state, with opposed spins and no net moment, has a gap that is 0.37 eV wider."]}, "run_times": {"this_property": ["HSE06 single point with band energies, 2 runs (12 atoms, 48 k-points, spin-polarised): 25 s (bands at 6 k-points) and 25 s (bands at 5 k-points) on 16 vCPUs (AMD EPYC)."]}}